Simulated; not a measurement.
{"formula": "C16H16N6", "space_group": "P2_1/c", "property": "Bader charges", "method": {"name": "r²SCAN+rVV10, with Bader's analysis of the density", "program": "our DFT code", "known_error": "In our tests on over 100 crystals, our DFT code's and VASP's mean charges of an element differed by 0.01 e in the median, and by about 0.3 e at most, in perchlorates, where our DFT code's match a calculation with all the electrons."}, "notes": ["Sites are numbered by element in the order of the structure's list, and are given only where an element's atoms differ by 0.05 e or more.", "A Bader charge is not an oxidation state: in a salt it's usually smaller, and in an alloy it also counts how the atoms share the space.", "Our own script averages the atoms' charges, and gives any maximum of the density on a bond between two like atoms of a non-metal or metalloid to those atoms."], "caution": "The crystal's structure or ground state is in some doubt; see the notes after the results.", "values": {"mean_charges_e": {"C": 0.43, "H": 0.05, "N": -1.26}, "charges_of_unlike_sites_e": {"C1": -0.04, "C2": -0.01, "C3": 0.59, "C4": -0.03, "C5": 0.6, "C6": 1.58, "C7": 0.37, "C8": 0.36, "H1": 0.09, "H2": 0.07, "H3": 0.07, "H4": 0.0, "H5": 0.09, "H6": 0.02, "H7": 0.02, "H8": 0.01}, "mean_basin_volumes_Å3": {"C": 8.6, "H": 6.4, "N": 13.7}}, "structure": {"cell": {"a": 10.312, "b": 4.114, "c": 15.417, "beta": 96.97}, "sites": [["C", "4e", 0.0496, 0.0906, 0.3453], ["C", "4e", 0.0499, 0.6007, 0.0194], ["C", "4e", 0.0529, 0.7026, 0.1068], ["C", "4e", 0.1474, 0.6034, 0.8833], ["C", "4e", 0.1514, 0.7064, 0.9726], ["C", "4e", 0.2393, 0.5116, 0.5931], ["C", "4e", 0.3358, 0.2071, 0.7207], ["C", "4e", 0.4442, 0.2153, 0.5864], ["H", "4e", 0.047, 0.1606, 0.2773], ["H", "4e", 0.2234, 0.6885, 0.846], ["H", "4e", 0.2374, 0.1677, 0.737], ["H", "4e", 0.3832, 0.1104, 0.2659], ["H", "4e", 0.4202, 0.2494, 0.5165], ["H", "4e", 0.3903, -0.02, 0.7301], ["H", "4e", 0.4679, -0.0401, 0.5994], ["H", "4e", 0.4691, 0.6376, 0.3916], ["N", "4e", 0.1479, 0.604, 0.644], ["N", "4e", 0.2466, 0.6011, 0.5096], ["N", "4e", 0.3329, 0.197, 0.1302]], "relaxed_in": "r²SCAN+rVV10", "starting_structure": "a measured one from the Crystallography Open Database"}, "ground_state": {"method": "r²SCAN+rVV10", "program": "our DFT code", "energy_above_hull_meV_per_atom": 168, "magnetic_order": "none"}, "notes_on_the_results": {"notes": ["The remaining notes are on the crystal's structure and ground state.", "In our tests on crystals of molecules, so narrow a gap in r²SCAN+rVV10 was typically 25 to 40% narrower than HSE06's, which may itself be too narrow."]}, "run_times": {"this_property": ["Our DFT code, r²SCAN+rVV10 single point with Bader charges (76 atoms, 60 k-points): 28 s on 16 vCPUs (AMD EPYC)."]}}